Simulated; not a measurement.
{"formula": "SrScAsO", "space_group": "Pmc2_1", "property": "spin–orbit splittings at the band edges", "method": {"name": "r²SCAN with spin–orbit coupling", "program": "dft", "known_error": "In our tests on 11 semiconductors with no atom heavier than tellurium, r²SCAN's split-off energies were typically 5% under the measured ones (in Carrier and Wei, arXiv:cond-mat/0403409), while its gaps are usually too narrow, and its spin splittings have had only one test against measurement (Sakano et al., arXiv:1205.3005)."}, "notes": ["The bands, and so the gap, were made self-consistent with spin–orbit coupling, with no atom moved.", "Coordinates of k are in the reciprocal axes of the conventional cell.", "The remaining notes are on the crystal's structure and ground state.", "The gap in r²SCAN is typically 20 to 30% too narrow, by our tests."], "structure": {"cell": {"a": 4.547, "b": 6.989, "c": 6.239}, "sites": [["Sr", "2a", 0, 0.2118, 0], ["Sc", "2b", 0.5, 0.3942, 0.3922], ["As", "2a", 0, 0.238, 0.5073], ["O", "2b", 0.5, 0.3673, 0.0684]], "relaxed_in": "r²SCAN", "starting_structure": "a calculated one from the Open Quantum Materials Database"}, "values": {"r²SCAN_gap_without_the_coupling_eV": 1.74, "r²SCAN_gap_with_the_coupling_eV": 1.71, "valence_top_at": "near k = (0.5, 0.02, 0)", "conduction_bottom_at": "zone-boundary point k = (0.5, 0.5, 0)", "valence_spin_splitting_meV": 10, "valence_spin_splitting_coefficient_α_eV_Å": 0.27, "conduction_spin_splitting_meV": 0, "conduction_spin_splitting_coefficient_α_eV_Å": "under 0.05"}, "ground_state": {"method": "r²SCAN", "program": "dft", "energy_above_hull_meV_per_atom": 126, "magnetic_order": "none"}, "notes_on_the_results": {"notes": ["Without the coupling, neither edge is a threefold level that lies clear of the other bands, so no split-off energy is given.", "Spins at the valence edge: the band's two branches lie 10 meV apart. The edge lies 0.019 Å⁻¹ from the zone-boundary point k = (0.5, 0, 0), where time reversal makes them meet, and 2.0 meV higher than the band there. Near that point they part by 2αk, with a linear coefficient α of 0.27 eV Å along [0 1 0] and next to nothing across it. The spins keep mostly to one axis, along [1 0 0]. Their component along it makes up 100% of their squared length, with each direction of k weighted by its splitting squared. Rashba's pattern makes up 45% of the spins' squared length, with the same weights.", "Spins at the conduction edge: the band's two branches lie within 1 meV of each other. Near the zone-boundary point k = (0.5, 0.5, 0) they have no splitting that is linear in k, or one with a coefficient under 0.05 eV Å. The fit gives about 0.036, which is too small to be resolved here."]}, "run_times": {"this_property": ["r²SCAN+SOC single point with band energies (8 atoms, 48 k-points, with a search for the band edges over many further k-points): 30 s on 16 vCPUs (AMD EPYC)."]}}